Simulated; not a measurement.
{"formula": "Pb2MnTeO6", "space_group": "Fm-3m", "property": "magnetocrystalline anisotropy and orbital moments", "method": {"name": "r²SCAN with spin–orbit coupling, in the projected form, by second variation", "program": "dft", "known_error": "On insulators with first-row d³ or high-spin d⁵ ions in our tests, it missed the measured anisotropy by up to 0.35 meV per magnetic atom. On eight of those in the DFT code, second variation missed by up to 0.13 meV, which was half of that crystal's measured value, and gave the wrong sign for one with a tiny anisotropy. r²SCAN has no unique form for spins that can tilt. On 60 random magnets with small cells, in the DFT code but with older PAW data and coarser k-meshes, the spin–orbit part in its multicollinear form, which we trust less, differed from the projected form's by a median of 21%, and had the other sign for 6. In the projected form, second variation came within 10% of self-consistent runs for 56 of the 58 of those that had both."}, "notes": ["Spin–orbit coupling is added to the collinear state by second variation. In r²SCAN the spin moments within atomic spheres are Mn ±4.11 μB. This calculation leaves out the U, so its moments and gap differ from the ground state's. Without spin–orbit coupling, and on a rough k-mesh, the gap is about 1.1 eV.", "With so heavy an element, second variation can be a third off a self-consistent result.", "The anisotropy is for 0 K, and includes the dipolar energy. We haven't tested the orbital moments against measurements.", "The remaining notes are on the crystal's structure and ground state.", "In our tests on oxides, the gap in r²SCAN with a U missed measured ones by 0.5 eV on average, and was about as often too wide as too narrow.", "With spin–orbit coupling a gap in r²SCAN+U is usually too narrow, so it needn't be nearer the real one than the gap without.", "r²SCAN+U can choose the wrong magnetic order, or give one to a crystal that really has none."], "values": {"anisotropy_constant_MJ_per_m3": -0.11, "anisotropy_energy_meV_per_magnetic_atom": -0.091, "easy_plane_at_right_angles_to": "c", "direction_is_clear_of_the_known_error": false, "orbital_moments_μB": {"spins along c": {"Mn": 0.003}, "spins along a": {"Mn": 0.003}}}, "structure": {"cell": {"a": 8.099}, "sites": [["Pb", "8c", 0.25, 0.25, 0.25], ["Mn", "4a", 0, 0, 0], ["Te", "4b", 0.5, 0.5, 0.5], ["O", "24e", 0.262, 0, 0]], "relaxed_in": "r²SCAN+U (U = 1.7 eV on Mn)", "starting_structure": "a calculated one from the Open Quantum Materials Database"}, "ground_state": {"method": "r²SCAN+U", "program": "dft", "energy_above_hull_meV_per_atom": 27, "magnetic_order": "antiferromagnetic"}, "notes_on_the_results": {"notes": ["In the calculated order, spins are opposed in 2/3 of the Mn–Mn pairs at 5.73 Å and in none at 8.10 Å. The real crystal's pattern can be another.", "The spins come out lying in the plane at right angles to c. Along c they cost 0.091 meV per magnetic atom more, so K = −0.110 MJ/m³, to within about 0.001 from the k-points and their smearing. In our tests on insulators semilocal functionals have missed by as much as this K, so which direction is easiest is in some doubt. The order has less symmetry than the crystal, and this is for the domain whose spins are reversed by the shortest step along [011] and kept by that along [110].", "In meV per magnetic atom, the energy along a less that along c is made of −0.056 from spin–orbit coupling in second variation and −0.035 from the dipolar fields between the atoms (without a sample's shape). Half the change in each element's spin–orbit energy is Pb −0.002, Mn −0.018, Te −0.042, O +0.001. That splits what two elements cause together equally between them, and would add up to the first part if second order were exact.", "Orbital moments are means over a site's atoms, projected on orthogonalised (Löwdin) atomic orbitals, in second variation, and positive where parallel to the atom's spin.", "The dipolar part is summed over the spin density of the run without spin–orbit coupling. It leaves out each atom's field on itself, taking an atom to be all the points that lie nearest to it. With touching spheres as the atoms, it would be −0.036 meV per magnetic atom, in place of −0.035.", "In its projected form, r²SCAN sees the spin density only along the direction that is being tested, so a tilt of the spins away from that direction has no exchange field.", "The finest k-mesh has 256 points, with a smearing of 0.05 eV. The directions are compared by their free energies at that smearing. The PAW data and the cutoff, of 594 eV, are the defaults of the DFT code."]}, "run_times": {"this_property": ["r²SCAN single point (20 atoms, 32 k-points, spin-polarised): 19 s on 4 vCPUs (Intel Xeon).", "NumPy and SciPy, dipolar sum over the spin density: 13 s on 4 vCPUs (Intel Xeon).", "r²SCAN single point with force-theorem magnetic anisotropy, continued from the converged state, 2 runs (20 atoms, 32 k-points, spin-polarised): 81 s and 3.0 min (256-point k-mesh for the non-self-consistent bands) on 4 vCPUs (Intel Xeon).", "Together these used 20 vCPU-minutes."]}}